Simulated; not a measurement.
{"formula": "RbScGeS3", "space_group": "P2_1/m", "property": "refractive index and optical absorption", "method": {"name": "r²SCAN+rVV10 by independent particles, moved to HSE06's gap, without excitons, local fields, phonons or spin–orbit coupling", "program": "dft", "known_error": "In our tests on 54 crystals with direct gaps over 1.2 eV, it missed the refractive index measured below the gap by 3% on average, while Abbe numbers were about a quarter too high, and absorption near the edge was often only half the measured."}, "notes": ["The onsets share the error of HSE06's gap. In our tests on 150 semiconductors to which it gave 1 to 4 eV, HSE06 missed the measured gap by 0.3 eV on average, and was up to about 1 eV too narrow in ionic ones.", "The remaining notes are on the crystal's structure and ground state.", "The gap in r²SCAN+rVV10 is typically 20 to 30% too narrow, by our tests."], "caution": "Some of these results are doubtful; see the notes after them.", "structure": {"cell": {"a": 8.331, "b": 3.746, "c": 10.473, "beta": 111.63}, "sites": [["Rb", "2e", 0.2255, 0.25, 0.269], ["Sc", "2e", 0.6281, 0.25, 0.1514], ["Ge", "2e", 0.135, 0.25, 0.5617], ["S", "2e", 0.1336, 0.25, 0.7807], ["S", "2e", 0.5972, 0.25, 0.9018], ["S", "2e", 0.6626, 0.25, 0.4114]], "relaxed_in": "r²SCAN+rVV10", "starting_structure": "a calculated one from the Open Quantum Materials Database"}, "values": {"refractive_index_at_long_wavelengths": 2.56, "electronic_permittivity": 6.53, "refractive_index_at_589_nm": 2.96, "refractive_index_at_589_nm_by_polarisation": {"at 20° from c": 2.48, "at 42° from a": 2.91, "along b": 3.45}, "birefringence_at_long_wavelengths": 0.476, "birefringence_at_589_nm": 0.969, "abbe_number": null, "onset_of_direct_absorption_at_1_per_μm_eV": 1.87, "onset_above_band_gap_eV": 0.09, "onset_of_direct_absorption_at_10_per_μm_eV": 2.59, "direct_absorption_at_589_nm_per_μm": 4.2, "efficiency_of_an_ideal_solar_cell_0.5_μm_thick_by_direct_absorption_percent": 24.0}, "ground_state": {"method": "r²SCAN+rVV10", "program": "dft", "energy_above_hull_meV_per_atom": 27, "magnetic_order": "none"}, "notes_on_the_results": {"notes": ["Every transition is moved up by 0.37 eV, which makes the least direct gap 1.84 eV, as in HSE06. The band gap in HSE06 is 1.78 eV, and without phonons nothing is absorbed between the two.", "The transition across r²SCAN+rVV10's least direct gap, at Γ, is weak: its Kane energy 2|p|²/m is 0.51 eV, as a mean over polarisations. The first transition at that point whose mean Kane energy is 1 eV or more lies 0.91 eV higher.", "Some polarisation reaches 1 per μm at 1.84 eV, and at 2.49 eV all of them do, a spread of 0.65 eV. The first polarisation lies at 40° from a and the last at 17° from c, 88° apart.", "Up to 9 eV, the mean ε₂, smoothed by 0.1 eV, has 5 peaks, of which the lowest in energy and the most prominent are 7.0 at 2.8 eV, 6.7 at 3.7 eV, 6.6 at 4.4 eV and 8.2 at 5.9 eV.", "Light of 589 nm lies above the direct gap, so the index there is the real part of a complex one, which we haven't tested and which can change fast with the wavelength. The mean index rises by 0.5889 from 656 to 486 nm, for an Abbe number of 3.3, which doesn't count, since the crystal absorbs at or near those wavelengths.", "Sunlight (AM1.5G) offers 20.3 mA/cm² above the band gap of 1.78 eV, of which a film 500 nm thick on a mirror, with no reflection at its front, absorbs 17.7 by direct transitions. With only the radiative loss of a perfect absorber with that gap, a film's efficiency would be 24.0%."]}, "run_times": {"this_property": ["HSE06 single point with band energies (12 atoms, 48 k-points, bands at 5 k-points): 38 s on 16 vCPUs (Intel Xeon).", "r²SCAN+rVV10 single point with independent-particle optics (12 atoms, 60 k-points, 30-point k-mesh for the optics, 118 bands, k·p interpolation between the k-points): 87 s on 4 vCPUs (Intel Xeon).", "r²SCAN+rVV10 single point with independent-particle optics (12 atoms, 60 k-points, 1 k-point for the optics, 29 empty bands): 59 s on 4 vCPUs (Intel Xeon).", "Together these used 20 vCPU-minutes."]}}